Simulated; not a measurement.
{"fragment": "PtF3", "formula": "PtF3", "face": "Pt(111)", "about": "Part of a network of reactions for the thermal atomic layer deposition of Pt on itself. The slab was cut from the crystal at rev-vdW-DF2's lattice (a = 3.954 Å), and is 6.8 Å thick, with its lowest 50% of atoms held. In rev-vdW-DF2's tests of this slab with Cl, CO and an adatom, a finer k-mesh than the energies' moved an energy of adsorption by up to 0.02 eV (1.5%), a wider cell (where the site was the same) by 0.03 eV (1.7%), and more held layers by 0.04 eV (2.7%), where the percentages are of those energies' mean size.", "method": "Plane-wave PAW DFT. rev-vdW-DF2 made the structures and vibrations, from starts that learned potentials proposed, and r²SCAN+rVV10, optB88-vdW and RPBE are single points on those structures. optB88-vdW is close kin to rev-vdW-DF2, so their agreement shows little, and RPBE has no dispersion, so it binds large fragments too weakly. A star marks what is adsorbed. Each fragment is alone in its cell on a clean face, where a film that grows is crowded and rough. Energies are electronic, with no zero-point energy unless they say so. The slab is Pt76, with its lowest 38 atoms held, in a cell of 1.29 nm² by 25 Å, with a dipole correction. Its k-mesh is 2×2 shifted for structures and 3×3 shifted for energies, which are extrapolated from a Gaussian smearing of 0.2 eV. Each energy had a search for lower electronic states. rev-vdW-DF2's also tested for a magnet, and the other methods have spin only where it found one. Free molecules and solids were relaxed in rev-vdW-DF2 too, in cells and meshes of their own, and each method has one cutoff for them and the slab. Atoms count as bonded within 1.22 times the sum of their covalent radii plus 0.1 Å, and hollows of different stacking aren't told apart. Wavenumbers are with the slab held still, so by the reduced mass the stretch of a bond to one of its atoms is too low, by up to about half where that atom is much the lighter.", "search": "The learned potential PET-MAD relaxed 112 starts, which were made by docking it at random sites. It then tried 64 changes to the lowest. Another learned potential relaxed 144 more starts. DFT relaxed 3 of the proposed structures.", "known_errors": ["Against 9 binding energies of H, O and small molecules on Ru, Rh and Ir, derived from measurements, the mean absolute error was 0.33 eV (29% of the mean size) in rev-vdW-DF2, 0.49 (43%) in r²SCAN+rVV10, 0.33 (29%) in optB88-vdW and 0.29 (25%) in RPBE. In rev-vdW-DF2, all of them were too strong. RPBE's error is mostly that of NH₃ and two alkanes, which it binds too weakly or not at all. In rev-vdW-DF2, 7 differences between them of over 0.2 eV (0.61 on average) were 25% off, and 100% had the right sign. So rev-vdW-DF2 missed our pass mark (0.2 eV and 25%, with differences under 50% off and 85% right in sign). Trends between faces are barely tested. No measured case had a halogen, a precursor or a large ligand, or was on Mo or a compound.", "In all 26 whole reactions that were checked against tabulated enthalpies (of metal halides, carbonyls and RuO₄), all four methods put the way from the gaseous precursor to the film too far uphill, by a mean 1.6 to 1.9 eV a molecule (47% to 57% of the mean size). Their spread doesn't show this error, and how it's shared among the steps is unknown.", "A random 75 early fragments were searched again, about three times as hard and from another seed. In rev-vdW-DF2 that found a state over 0.1 eV lower (3% of a mean formation energy) in 6 of them, by at most 0.8 eV. The larger ones among them had had about 50 to 65 starts on PET-MAD, where later ones have 112."], "first_starts_that_became_something_else_on_PET-MAD": {"PtF2* + F*": 36, "PtF* + 2 F*": 4}, "adsorption_energy_eV": {"reaction": "PtF3(g) → PtF3*", "unpaired_electrons_in_the_gas": 1, "rev-vdW-DF2": -3.49, "r²SCAN+rVV10": -4.02, "optB88-vdW": -3.51, "RPBE": -2.32, "range": "1.70 eV, 51% of their mean size (0.53 eV without RPBE)", "signs": "agree"}, "formation_energy_eV": {"reaction": "Pt(solid) + 3 HF(g) → PtF3* + 1.5 H2(g)", "rev-vdW-DF2": 2.25, "r²SCAN+rVV10": 1.92, "optB88-vdW": 2.01, "RPBE": 2.82, "range": "0.90 eV, 40% of their mean size (0.33 eV without RPBE)", "signs": "agree"}, "desorption": {"about": "Whole, by detailed balance with an ideal gas, assuming that every collision sticks with no barrier, on 15 sites a nm². It may react sooner. The adsorbate's atoms vibrate harmonically on a rigid slab, with imaginary modes and those under 50 cm⁻¹ raised to that, which understates the entropy of what is loosely bound.", "°C": [200, 300, 400], "rev-vdW-DF2_zero_point_change_on_adsorbing_eV": 0.04, "free_energy_of_adsorption_at_10_Pa_eV": {"rev-vdW-DF2": [-2.05, -1.76, -1.48], "r²SCAN+rVV10": [-2.58, -2.29, -2.01], "optB88-vdW": [-2.07, -1.78, -1.5], "RPBE": [-0.88, -0.6, -0.31]}, "log10_rate_constant_per_s": {"rev-vdW-DF2": [-18.1, -11.8, -7.5], "r²SCAN+rVV10": [-23.8, -16.5, -11.4], "optB88-vdW": [-18.3, -12.0, -7.6], "RPBE": [-5.7, -1.6, 1.3], "range": [18.1, 14.9, 12.7], "range_without_RPBE": [5.7, 4.7, 3.9]}}, "in_rev-vdW-DF2": {"bonded": "Pt to 2 Pt; F to 1 Pt (×2)", "bonds_to_the_slab_Å": {"Pt1–Pt(s)": [2.59, 2.59], "F2–Pt(s)": [2.25], "F4–Pt(s)": [2.24]}, "own_bonds_Å": {"Pt1–F2": 1.99, "Pt1–F3": 1.92, "Pt1–F4": 1.99}, "bader_charge_e": -0.61, "bader_charges_e": {"Pt1": 0.99, "F2": -0.54, "F3": -0.51, "F4": -0.54}, "work_function_eV": {"clean": 5.95, "with_it": 6.79}, "d_band_centre_of_the_bonded_atoms_when_clean_eV": -2.18, "largest_move_of_a_slab_atom_Å": 0.08, "wavenumbers_cm-1": "50 51 87 104 137 138 210 242 304 475 479 565", "structure_Å": "Pt1 0.00 0.00 2.17; F2 -1.98 -0.23 2.20; F3 0.00 0.03 4.09; F4 1.97 0.23 2.19; Pt(s) 0.14 -1.42 0.01; Pt(s) -0.20 1.43 0.01; Pt(s) -2.48 -0.28 0.01; Pt(s) 2.46 0.29 0.01"}, "run_times": ["a search for a fragment's poses with the learned potential PET-MAD (80 atoms): 380 s on 16 vCPUs (AMD EPYC).", "relaxations with a learned potential, and not DFT (80 atoms): 23 s on one shared H100.", "rev-vdW-DF2 relaxation of a slab, 4 runs (76 to 80 atoms): 85 to 357 s each on 16 vCPUs (AMD EPYC, Intel Xeon).", "rev-vdW-DF2 single point on a slab, with a search for lower electronic states, 3 runs (76 to 80 atoms): 26 to 499 s each on 16 vCPUs (AMD EPYC).", "r²SCAN+rVV10 single point on a slab, with a search for lower electronic states, 2 runs (76 to 80 atoms): 201 to 488 s each on 16 vCPUs (AMD EPYC, Intel Xeon).", "optB88-vdW single point on a slab, with a search for lower electronic states, 2 runs (76 to 80 atoms): 106 to 182 s each on 16 vCPUs (AMD EPYC, Intel Xeon).", "RPBE single point on a slab, with a search for lower electronic states, 2 runs (76 to 80 atoms): 66 to 88 s each on 16 vCPUs (AMD EPYC, Intel Xeon).", "rev-vdW-DF2 force constants of an adsorbate by finite differences in the DFT code (80 atoms): 568 s on 16 vCPUs (AMD EPYC)."]}